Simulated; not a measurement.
{"formula": "KH2PO4", "space_group": "I-42d", "property": "Bader charges", "method": {"name": "r²SCAN, with Bader's analysis of the density", "program": "our DFT code", "known_error": "In our tests on over 100 crystals, our DFT code's and VASP's mean charges of an element differed by 0.01 e in the median, and by about 0.3 e at most, in perchlorates, where our DFT code's match a calculation with all the electrons."}, "notes": ["A Bader charge is not an oxidation state: in a salt it's usually smaller, and in an alloy it also counts how the atoms share the space.", "Our own script averages the atoms' charges, and gives any maximum of the density on a bond between two like atoms of a non-metal or metalloid to those atoms.", "The remaining notes are on the crystal's structure and ground state.", "A measured crystal that otherwise matches it is reported with a distortion to a lower symmetry, which the calculated one lacks.", "A real form can lie above another if it is made at high pressure or temperature. DFT can also misrank two forms, as r²SCAN puts rutile above anatase, and hcp Co above bcc.", "The gap in r²SCAN is typically 20 to 30% too narrow, by our tests."], "values": {"mean_charges_e": {"K": 0.89, "H": 0.66, "P": 3.87, "O": -1.52}, "mean_basin_volumes_Å3": {"K": 20.1, "H": 1.1, "P": 2.8, "O": 17.3}}, "structure": {"cell": {"a": 7.399, "c": 6.93}, "sites": [["K", "4a", 0, 0, 0], ["H", "8d", 0.3543, 0.25, 0.125], ["P", "4b", 0, 0, 0.5], ["O", "16e", 0.0879, 0.6475, 0.8768]], "relaxed_in": "r²SCAN", "starting_structure": "a calculated one from the Materials Project"}, "ground_state": {"method": "r²SCAN", "program": "our DFT code", "energy_above_hull_meV_per_atom": 10, "magnetic_order": "none"}, "notes_on_the_results": {"notes": ["The remaining notes are on the crystal's structure and ground state.", "The crystal lies 10 meV per atom above another structure of this formula, a measured one (COD 1008175) in space group Fdd2."]}, "run_times": {"this_property": ["Our DFT code, r²SCAN single point with Bader charges (16 atoms, 192 k-points): 21 s on 4 vCPUs (AMD EPYC)."]}}